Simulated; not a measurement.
{"formula": "NaNpF5", "space_group": "C2/c", "property": "band gap", "method": {"name": "HSE06, without phonons or spin–orbit coupling", "program": "dft", "known_error": "We have no test on such magnets, and in our tests on four magnetic dioxides of actinides HSE06 missed the measured gap by 0.3 eV on average."}, "notes": ["Spin–orbit coupling, which is left out, splits a partly filled f shell, and may change this gap markedly.", "Coordinates of k are in the reciprocal axes of the conventional cell.", "The remaining notes are on the crystal's structure and ground state.", "A partly filled 5f shell has several states in r²SCAN, and a calculation can end in one that is up to 0.1 eV per atom above the lowest, with another gap and another ranking of the magnetic orders.", "The ground state's moments on neptunium are the spins alone, without the orbital moments that spin–orbit coupling brings. The real moments on neptunium, and their order, may be quite different, or they may vanish.", "r²SCAN puts the filled 5f levels of neptunium too high and the empty ones too low, so the real gap may be much wider than r²SCAN's, as it was by 1.5 to 2 eV in our tests of three dioxides.", "r²SCAN can choose the wrong magnetic order, or give one to a crystal that really has none."], "caution": "The crystal's structure or ground state is in some doubt; see the notes after the results.", "structure": {"cell": {"a": 9.607, "b": 6.869, "c": 8.667, "beta": 117.61}, "sites": [["Na", "4e", 0, 0.4804, 0.25], ["Np", "4a", 0, 0, 0], ["F", "4e", 0, 0.1076, 0.25], ["F", "8f", 0.0406, 0.2938, 0.955], ["F", "8f", 0.244, 0.0584, 0.6399]], "relaxed_in": "r²SCAN", "starting_structure": "a calculated one from the Alexandria database"}, "values": {"band_gap_eV": 4.06, "gap_type": "direct", "valence_top_at": "zone-boundary point k = (1, 0, 0)", "conduction_bottom_at": "zone-boundary point k = (1, 0, 0)", "least_direct_gap_eV": 4.06, "band_gap_with_spin_orbit_eV": null}, "ground_state": {"method": "r²SCAN", "program": "dft", "energy_above_hull_meV_per_atom": 97, "band_gap_eV": 1.83, "band_gap_with_spin_orbit_eV": 1.74, "magnetic_order": "ferromagnetic", "kind_of_order_is_decided_in_this_method": false}, "notes_on_the_results": {"notes": ["Both edges belong to the majority spin.", "The conduction bands are as low at Γ, to within 0.01 eV.", "HSE06 with spin–orbit coupling isn't set up here for magnets. The change that the coupling makes in r²SCAN would leave a gap of 3.97 eV, but what it does to this partly filled shell there needn't hold in HSE06.", "The remaining notes are on the crystal's structure and ground state.", "The magnetic order is undecided, since the lowest states are too close to rank with confidence."]}, "run_times": {"this_property": ["HSE06 single point with band energies, 2 runs (14 atoms, 32 k-points, bands at 2 k-points, spin-polarised): 3.1 to 9.6 min each on 16 vCPUs (Intel Xeon).", "PBEsol+U single point, 2 runs (14 atoms, 15 k-points, spin-polarised): 11 to 40 s each on 4 vCPUs.", "PBEsol+U search for the lowest filling of the orbitals (14 atoms, 15 k-points, spin-polarised, light settings): 2.7 min on 4 vCPUs (Intel Xeon).", "Together these used 3.6 vCPU-hours."]}}